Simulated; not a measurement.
{"formula": "Cr2RhTe4", "space_group": "Fdd2", "property": "Bader charges", "method": {"name": "r²SCAN, with Bader's analysis of the density", "program": "our DFT code", "known_error": "In our tests on over 100 crystals, our DFT code's and VASP's mean charges of an element differed by 0.01 e in the median, and by about 0.3 e at most, in perchlorates, where our DFT code's match a calculation with all the electrons."}, "notes": ["A Bader charge is not an oxidation state: in a salt it's usually smaller, and in an alloy it also counts how the atoms share the space.", "Our own script averages the atoms' charges, and gives any maximum of the density on a bond between two like atoms of a non-metal or metalloid to those atoms.", "Electrons between the atoms, as in an electride, count as an atom's unless the density has a maximum there.", "The values leave out spin–orbit coupling.", "The remaining notes are on the crystal's structure and ground state.", "r²SCAN can give a metal moments that are too large, or that the real one lacks, and can choose the wrong order."], "values": {"mean_charges_e": {"Cr": 0.96, "Rh": -0.11, "Te": -0.45}, "mean_basin_volumes_Å3": {"Cr": 12.6, "Rh": 17.8, "Te": 31.3}}, "structure": {"cell": {"a": 11.908, "b": 13.962, "c": 8.101}, "sites": [["Cr", "16b", 0.011, 0.243, 0], ["Rh", "8a", 0, 0, 0.2318], ["Te", "16b", 0.1198, 0.0869, 0.4951], ["Te", "16b", 0.1206, 0.3294, 0.2566]], "relaxed_in": "r²SCAN", "starting_structure": "a calculated one from the Alexandria database"}, "ground_state": {"method": "r²SCAN", "program": "our DFT code", "energy_above_hull_meV_per_atom": 57, "magnetic_order": "ferromagnetic"}, "run_times": {"this_property": ["Our DFT code, r²SCAN single point with Bader charges (14 atoms, 288 k-points, spin-polarised): 82 s on 16 vCPUs (AMD EPYC)."]}}